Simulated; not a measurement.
{"series": "Capture at the (+2/+1) level of Sn_Ga in crystalline InGaZnO₄, with Ga and Zn ordered in rows, alone and with a neighbouring defect", "what_changes": "the neighbour", "about": "These values are gathered from the members' own records, and the series may have further members that aren't given here. A pair of members is compared in the methods that have both. The methods disagree on it if two put it in opposite orders, each by more than any stated margin, and it's otherwise too close to tell if one is within that margin. Signs are counted likewise. A percentage is null where the mean size is within the margin. Agreement between methods doesn't show that they're right.", "quantities": [{"quantity": "the level above the valence band, in eV", "methods_and_checks": ["DFT, in supercells of 120 to 224 sites, with the screened hybrid HSE06, r²SCAN with 1/ε∞ of exact exchange (DD-r²SCAN), the middle-range hybrid HISS and plain r²SCAN. Each has its own band edges and its own curves, along the line between the two charges' minima. A small v is a vacancy. HSE06's levels passed their lab check, missing 55 measured ones, mostly in Si, Ge and GaN, by 0.13 eV on average (10% of the gap), while HISS's and r²SCAN's failed it. HSE06's differences within a host missed by 0.14 eV, nearly their own mean size, its only three in oxides were about 0.4 eV too shallow, and no gate oxide or silicon nitride was checked."], "members": [{"member": "Sn_Ga–v_In", "note": "It lies on site 2 of In's 2 kinds (6 O at a mean 2.19 Å in the crystal). Its own record has further notes. It's outside the gap in r²SCAN."}, {"member": "Sn_Ga–v_O", "note": "It lies on site 1 of O's 4 kinds (2 Ga and 2 Zn at a mean 1.99 Å in the crystal). +2 is never the stable charge. Its own record has further notes.", "HSE06": 1.0, "DD-r²SCAN": 1.64, "HISS": 1.63, "r²SCAN": 0.13}, {"member": "Sn_Ga–v_Zn", "note": "+1 is never the stable charge. Its own record has further notes.", "HSE06": 1.05, "DD-r²SCAN": 1.61, "HISS": 1.58, "r²SCAN": 0.07}]}, {"quantity": "the mean of the two charges' relaxation energies, in eV", "methods_and_checks": ["DFT, in supercells of 120 to 224 sites, with the screened hybrid HSE06, r²SCAN with 1/ε∞ of exact exchange (DD-r²SCAN), the middle-range hybrid HISS and plain r²SCAN. Each has its own band edges and its own curves, along the line between the two charges' minima. A small v is a vacancy. These missed their lab check: 20 in HSE06, mostly in GaN, were too large by 0.17 eV on average (53% of their mean), as an offset and not a factor, though changes within a host were good to 28%."], "members": [{"member": "Sn_Ga–v_In", "note": "It lies on site 2 of In's 2 kinds (6 O at a mean 2.19 Å in the crystal). Its own record has further notes. HSE06's and r²SCAN's rest on an extended curve.", "HSE06": 1.11, "DD-r²SCAN": 1.23, "HISS": 1.31}, {"member": "Sn_Ga–v_O", "note": "It lies on site 1 of O's 4 kinds (2 Ga and 2 Zn at a mean 1.99 Å in the crystal). +2 is never the stable charge. Its own record has further notes. r²SCAN's rests on an extended curve.", "HSE06": 1.02, "DD-r²SCAN": 1.1, "HISS": 1.18, "r²SCAN": 0.85}, {"member": "Sn_Ga–v_Zn", "note": "+1 is never the stable charge. Its own record has further notes. r²SCAN's rests on an extended curve.", "HSE06": 1.43, "DD-r²SCAN": 1.55, "HISS": 1.64, "r²SCAN": 1.13}]}, {"quantity": "the classical barrier to capturing an electron, in eV, where the level is in the gap and the curves give one under 2.5", "methods_and_checks": ["DFT, in supercells of 120 to 224 sites, with the screened hybrid HSE06, r²SCAN with 1/ε∞ of exact exchange (DD-r²SCAN), the middle-range hybrid HISS and plain r²SCAN. Each has its own band edges and its own curves, along the line between the two charges' minima. A small v is a vacancy. These missed their lab check: half of 16 in HSE06 were 0.12 to 2.3 eV where the measured activation energy is under 0.09, so a high one doesn't show that the real capture is slow."], "members": [{"member": "Sn_Ga–v_In", "note": "It lies on site 2 of In's 2 kinds (6 O at a mean 2.19 Å in the crystal). Its own record has further notes. HSE06's and DD-r²SCAN's rest on an extended curve."}, {"member": "Sn_Ga–v_O", "note": "It lies on site 1 of O's 4 kinds (2 Ga and 2 Zn at a mean 1.99 Å in the crystal). +2 is never the stable charge. Its own record has further notes."}, {"member": "Sn_Ga–v_Zn", "note": "+1 is never the stable charge. Its own record has further notes. r²SCAN's rests on an extended curve.", "HSE06": 0.03, "HISS": 0.08, "r²SCAN": 0.03}]}, {"quantity": "the classical barrier to capturing a hole, in eV, where the level is in the gap and the curves give one under 2.5", "methods_and_checks": ["DFT, in supercells of 120 to 224 sites, with the screened hybrid HSE06, r²SCAN with 1/ε∞ of exact exchange (DD-r²SCAN), the middle-range hybrid HISS and plain r²SCAN. Each has its own band edges and its own curves, along the line between the two charges' minima. A small v is a vacancy. These missed their lab check: half of 16 in HSE06 were 0.12 to 2.3 eV where the measured activation energy is under 0.09, so a high one doesn't show that the real capture is slow."], "members": [{"member": "Sn_Ga–v_In", "note": "It lies on site 2 of In's 2 kinds (6 O at a mean 2.19 Å in the crystal). Its own record has further notes. HSE06's and DD-r²SCAN's rest on an extended curve.", "HSE06": 0.05, "DD-r²SCAN": 0.0, "HISS": 0.0}, {"member": "Sn_Ga–v_O", "note": "It lies on site 1 of O's 4 kinds (2 Ga and 2 Zn at a mean 1.99 Å in the crystal). +2 is never the stable charge. Its own record has further notes.", "HSE06": 0.0, "DD-r²SCAN": 0.09, "HISS": 0.06}, {"member": "Sn_Ga–v_Zn", "note": "+1 is never the stable charge. Its own record has further notes. HSE06's, DD-r²SCAN's and r²SCAN's rest on an extended curve.", "HSE06": 0.02, "DD-r²SCAN": 0.01, "HISS": 0.0}]}]}